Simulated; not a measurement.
{"formula": "WSe2", "space_group": "P6_3/mmc", "property": "a dopant's or impurity's charge states, levels and formation energy", "of": {"defect": "N on Se's site"}, "series": ["Guests on Se's site in WSe2 (P6_3/mmc)", "N on Se's site in different crystals"], "results": {"r²SCAN+rVV10": {"method": {"name": "r²SCAN+rVV10 supercell at one k-point, searched from several starting structures in PBEsol, corrected for its size, and set against HSE06's band edges, with the energies of the states that are stable or nearly so from a larger supercell of 114 atoms at four k-points", "program": "VASP 6.6.1 for the supercells and the alignment of the band edges, and our DFT code for the host's permittivities, gap in HSE06 and competing phases, with our own scripts for the search, the relaxations and the size correction", "known_error": "As it's run here, 23 levels of single acceptors were 0.20 eV from measured ones on average, or 48% of their mean depth, and mostly too deep. It gave no value for 1 more, which may be the harder ones. The tests of the method as it's run here weren't blind: the calculation, and our rules for which values count, were refined after results on those cases had been seen, though nothing was fitted to them. With earlier builds and no larger supercell, a blind test missed our pass mark on 15 acceptors, whose depths were 0.20 eV from measured ones on average (75% of the mean depth), and mostly too large. Formation energies were checked only for 8 interstitial 3d metals in Si, and were 0.43 eV (16%) from measured ones on average, and mostly too low.", "formation_energies": "They are VASP's, all raised by 0.06 eV, which is our DFT code's difference from it on single points at a charge of −1, each with its own elements. That is because VASP's PAW files here are lighter."}, "values": {"host_band_gap_in_HSE06_eV": 1.5, "stable_charges": [0, -1], "transition_levels": [{"charges": "0/-1", "above_valence_band_eV": 0.25, "below_conduction_band_eV": 1.25}], "formation_energy_with_fermi_level_at_valence_band_top_eV": {"0": 1.52, "-1": 1.77}, "formation_energy_with_fermi_level_in_mid_gap_eV": 1.02, "growth_for_these_energies": {"favours_the_defect": "most", "chemical_potentials_from_elements_at_0_K_eV": {"N": -1.03, "Se": -0.9}, "in_equilibrium_with": ["N₂ gas at 1000 K and 1 bar", "solid WN from OQMD"]}, "unpaired_electrons": {"0": 1, "-1": 0}}, "bader_charges": {"method": "Bader's partition of r²SCAN+rVV10's density in our DFT code, on VASP's structures and spins, in units of e. They are usually much smaller than formal charges.", "by_the_cell's_charge": {"0": {"guest": -1.28, "atom_that_it_replaces": -0.59, "nearest_neighbours": [{"element": "W", "count": 3, "mean_charge": 1.4, "in_the_perfect_crystal": 1.17}]}, "−1": {"guest": -1.32, "atom_that_it_replaces": -0.59, "nearest_neighbours": [{"element": "W", "count": 3, "mean_charge": 1.39, "in_the_perfect_crystal": 1.17}]}}}, "second_code": {"method": "Our DFT code repeated the stable states in r²SCAN+rVV10 as single points on VASP's structures and spins, with its own PAW files and its own energies of the elements. It then searched each for a lower electronic state, with the spin free and the atoms held. The structures, the band edges, any change in a larger supercell and any hydrogen-like estimate are taken from the first calculation, so those aren't checked.", "levels_above_valence_band": {"(0/−1)": {"VASP_eV": 0.25, "dft_eV": 0.25, "difference_as_percent_of_the_gap": 0.0}}, "formation_energy_from_the_elements_in_mid_gap": {"VASP_eV": 0.84, "dft_eV": 0.89, "difference_as_percent": 6.7}, "search_by_charge": {"0": "It found no state more than 0.05 eV lower.", "−1": "It found no state more than 0.05 eV lower."}}}, "HSE06": {"method": {"name": "HSE06 supercell at one k-point, with the atoms relaxed from where r²SCAN+rVV10 left them after a search in PBEsol, and corrected for its size, with r²SCAN+rVV10's changes of energy in a larger supercell of 114 atoms at four k-points", "program": "Our DFT code, after the semilocal runs in VASP 6.6.1, with our own scripts for the search, the relaxations and the size correction", "known_error": "As it's run here, 22 levels of single acceptors were 0.12 eV from measured ones on average, or 29% of their mean depth. It gave no value for 2 more, which may be the harder ones. The tests of the method as it's run here weren't blind: the calculation, and our rules for which values count, were refined after results on those cases had been seen, though nothing was fitted to them."}, "values": {"host_band_gap_eV": 1.51, "stable_charges": [0, -1], "transition_levels": [{"charges": "0/-1", "above_valence_band_eV": 0.4, "below_conduction_band_eV": 1.12, "doubt": "Its hole may be widely spread, which in so small a cell makes it too deep"}]}}, "DD-RSH-CAM": {"method": {"name": "DD-RSH-CAM supercell at one k-point, with the atoms relaxed from where r²SCAN+rVV10 left them after a search in PBEsol, and corrected for its size, with r²SCAN+rVV10's changes of energy in a larger supercell of 114 atoms at four k-points", "program": "Our DFT code, after the semilocal runs in VASP 6.6.1, with our own scripts for the search, the relaxations and the size correction", "known_error": "As it's run here, 20 levels of single acceptors were 0.53 eV from measured ones on average, or 122% of their mean depth, and mostly too deep. We count that as a miss. It gave no value for 4 more, which may be the harder ones. The tests of the method as it's run here weren't blind: the calculation, and our rules for which values count, were refined after results on those cases had been seen, though nothing was fitted to them."}, "values": {"host_band_gap_eV": 1.51, "stable_charges": [0, -1], "transition_levels": [{"charges": "0/-1", "above_valence_band_eV": 0.45, "below_conduction_band_eV": 1.06, "doubt": "Its hole may be widely spread, which in so small a cell makes it too deep"}]}}}, "agreement": "The functionals r²SCAN+rVV10, HSE06 and DD-RSH-CAM agree that this defect can turn negative (an acceptor level), and that it is stable at a charge of 0 and −1. A level counts here however deep it is, and needn't dope the crystal. The one level that can be compared is (0/−1): r²SCAN+rVV10, HSE06 and DD-RSH-CAM put it 17%, 26% and 30% of the way up their gaps, and differ by 13% of the gap. These results aren't independent: the hybrids start from r²SCAN+rVV10's structures and spins, or from each other's, and try no other charge, and r²SCAN+rVV10 takes HSE06's band edges.", "formation_energy_from_the_elements_in_mid_gap": {"about": "The guest comes from its element at 0 K, and any atom that it replaces returns to its own, so no compound limits their chemical potentials. The Fermi level is in the middle of HSE06's gap, and each method has its own lowest charge there. The elements have r²SCAN's structures and magnetic orders in each method, but for weak moments and moves worth under 0.05 eV, and any change that r²SCAN found in a larger supercell is added in each. Unless it's noted otherwise, the r²SCAN and rev-vdW-DF2 values are VASP's, shifted by our DFT code's difference from it on single points in r²SCAN. The HSE06 value comes from the same code and supercells as its levels, with no dispersion forces. The rev-vdW-DF2 value comes from single points in VASP on r²SCAN's structures and spins, at each charge within 0.5 eV of the lowest in r²SCAN. HSE06's and rev-vdW-DF2's formation energies haven't been checked against measurements.", "r²SCAN+rVV10": {"program": "VASP, shifted towards our DFT code", "charge": -1, "energy_eV": 0.89}, "HSE06": {"program": "our DFT code", "charge": -1, "energy_eV": 1.16, "by_charge_with_fermi_level_at_valence_band_top_eV": {"0": 1.51, "−1": 1.91}}, "rev-vdW-DF2": {"program": "VASP, shifted towards our DFT code", "charge": -1, "energy_eV": 0.87}, "agreement": {"on_the_sign": "they agree", "spread_eV": 0.29, "spread_as_percent_of_the_mean_size": 30}}, "explaining_quantities": {"about": "These are for the first supercell, and the charges that came out stable, except those whose energy is only an estimate. Each functional relaxes from the last one's structure, and stops once it's predicted to gain under 8 meV more (16 in r²SCAN, after its first step), so distances may be a few hundredths of an Å off its own minimum, or still the last one's. One k-point can split bonds that should be equal, by as much as 6% for a soft centre in a narrow gap, and so a splitting of that size doesn't show a real distortion. A guest's move off its site may be false too. Orbitals are Kohn–Sham ones at the supercell's one k-point, which misses the band edges, and count from that functional's own valence-band top with no correction for the cell's charge, so they aren't transition levels. The nearest atoms needn't all be bonded.", "host_band_edges_on_r²SCAN+rVV10's_structure_with_the_mean_potentials_aligned": {"r²SCAN+rVV10": {"valence_band_top_eV": 0.0, "conduction_band_bottom_eV": 1.12}, "HSE06": {"valence_band_top_eV": -0.2, "conduction_band_bottom_eV": 1.3}}, "host_static_permittivity_in_r²SCAN_principal_values": [6.3, 14.6, 14.6], "r²SCAN+rVV10": {"moments_and_shares": "within VASP's atomic spheres", "nearest_atoms_of_the_replaced_atom_Å": {"W": [2.52, 2.53, 2.53]}, "by_charge": {"0": {"no_atom_moved_in_this_functional": true, "nearest_atoms_Å": {"W": [2.0, 2.01, 2.02]}, "guest_off_its_site_Å": 0.7, "largest_move_of_a_host_atom_Å": 0.18, "the_cell's_moment_μB": 1, "moment_on_the_guest_μB": 0.15, "highest_filled_orbital": {"eV": 0.0, "percent_on_the_guest": 8}, "lowest_empty_orbital": {"eV": 0.26, "percent_on_the_guest": 11}}, "-1": {"no_atom_moved_in_this_functional": true, "nearest_atoms_Å": {"W": [2.02, 2.02, 2.02]}, "guest_off_its_site_Å": 0.67, "largest_move_of_a_host_atom_Å": 0.18, "the_cell's_moment_μB": 0, "highest_filled_orbital": {"eV": 0.39, "percent_on_the_guest": 11}, "lowest_empty_orbital": {"eV": 1.53, "percent_on_the_guest": 0}}}}, "HSE06": {"moments_and_shares": "Hirshfeld's and Voronoi's, in our DFT code", "nearest_atoms_of_the_replaced_atom_Å": {"W": [2.52, 2.52, 2.52]}, "by_charge": {"0": {"no_atom_moved_in_this_functional": true, "nearest_atoms_Å": {"W": [2.0, 2.01, 2.01]}, "guest_off_its_site_Å": 0.7, "largest_move_of_a_host_atom_Å": 0.18, "the_cell's_moment_μB": 1, "moment_on_the_guest_μB": 0.19, "highest_filled_orbital": {"eV": -0.08, "percent_on_the_guest": 8}, "lowest_empty_orbital": {"eV": 0.57, "percent_on_the_guest": 13}}, "-1": {"no_atom_moved_in_this_functional": true, "nearest_atoms_Å": {"W": [2.02, 2.02, 2.02]}, "guest_off_its_site_Å": 0.67, "largest_move_of_a_host_atom_Å": 0.18, "the_cell's_moment_μB": 0, "highest_filled_orbital": {"eV": 0.36, "percent_on_the_guest": 12}, "lowest_empty_orbital": {"eV": 1.95, "percent_on_the_guest": 0}}}}, "DD-RSH-CAM": {"moments_and_shares": "Hirshfeld's and Voronoi's, in our DFT code", "nearest_atoms_of_the_replaced_atom_Å": {"W": [2.52, 2.52, 2.52]}, "by_charge": {"0": {"nearest_atoms_Å": {"W": [1.99, 2.0, 2.01]}, "guest_off_its_site_Å": 0.71, "largest_move_of_a_host_atom_Å": 0.19, "the_cell's_moment_μB": 1, "moment_on_the_guest_μB": 0.21, "highest_filled_orbital": {"eV": -0.08, "percent_on_the_guest": 7}, "lowest_empty_orbital": {"eV": 0.64, "percent_on_the_guest": 13}}, "-1": {"nearest_atoms_Å": {"W": [2.01, 2.01, 2.01]}, "guest_off_its_site_Å": 0.67, "largest_move_of_a_host_atom_Å": 0.19, "the_cell's_moment_μB": 0, "highest_filled_orbital": {"eV": 0.36, "percent_on_the_guest": 11}, "lowest_empty_orbital": {"eV": 1.95, "percent_on_the_guest": 0}}}}}, "structure": {"host": {"relaxed_in": "r²SCAN+rVV10", "relaxed_by": "our DFT code", "cell": {"a": 3.3, "c": 13.151}, "sites": [["W", "2c", "1/3", "2/3", 0.25], ["Se", "4f", "1/3", "2/3", 0.6234]], "starting_structure": "a measured one from the Crystallography Open Database"}, "defect_in_r²SCAN+rVV10": {"supercell_vectors_Å": [[9.9, 0.0, 0.0], [4.95, 8.574, 0.0], [0.0, 0.0, 13.151]], "the_16_nearest_atoms_from_the_guest_by_charge_Å": {"0": [["W", -1.53, -0.88, 0.95], ["W", 1.54, -0.87, 0.95], ["W", 0.01, 1.78, 0.96], ["Se", 0.0, 0.0, 2.8], ["Se", 1.63, -2.8, -0.72], ["Se", -1.61, 2.81, -0.72], ["Se", -1.62, -2.81, -0.72], ["Se", -3.24, 0.0, -0.73], ["Se", 1.62, 2.82, -0.72], ["Se", 3.25, 0.0, -0.72], ["W", 0.01, -3.81, 0.92], ["W", -3.29, 1.92, 0.92], ["W", 3.31, 1.92, 0.92], ["Se", -1.65, -2.85, 2.56], ["Se", 1.66, -2.84, 2.57], ["Se", -1.63, 2.86, 2.57]], "-1": [["W", -1.53, -0.88, 0.99], ["W", 1.53, -0.87, 0.99], ["W", 0.01, 1.76, 0.99], ["Se", 0.0, 0.0, 2.83], ["Se", -1.6, 2.81, -0.69], ["Se", 1.63, -2.79, -0.68], ["Se", -1.62, -2.8, -0.69], ["Se", -3.24, 0.0, -0.69], ["Se", 1.61, 2.82, -0.69], ["Se", 3.25, -0.01, -0.69], ["W", 0.02, -3.8, 0.96], ["W", -3.29, 1.92, 0.96], ["W", 3.31, 1.92, 0.95], ["Se", -1.62, 2.86, 2.6], ["Se", 1.66, -2.83, 2.6], ["Se", -1.65, -2.84, 2.6]]}}}, "notes": {"on all the methods": ["Charges from +1 to −1 were calculated, in a supercell of 54 atoms whose images lie 9.9 Å apart. There, at one mean-value k-point, away from Γ, VASP relaxed 18 defect structures with PBEsol, and then, with r²SCAN+rVV10, the best at each charge that the defect held. A relaxation stops, often at its first step in the second functional, once it is predicted to gain under 4 meV more in the first or 8 meV in the second (16 after its first step), and that gain is counted. One that runs out of steps may have up to 50 meV left. The size correction (after Kumagai and Oba) uses a static permittivity of 6.4 to 14.6 by axis. That correction takes the crystal as uniform, and served for the search's comparisons of sites, structures and spins in PBEsol and r²SCAN+rVV10, and for relaxation energies. For the formation energies and levels it was then replaced, in each functional and supercell, by a like correction for a Gaussian charge in a stack of dielectric slabs, one for each layer, with 0.7 Å of vacuum between them and the same overall permittivities. That includes a dipole across the nearest gap between layers, whose size was matched to the far atoms' potentials. None of the tests against measurements used the slabs. Of the structures in PBEsol, 8 began from random distortions, at charges of 0 and −1. Where PBEsol left other forms near the best there, the lowest few were relaxed in r²SCAN+rVV10 too. That stage found no clearly lower state that is counted.", "Each layer's mean position in its plane was held, since in a supercell one defect can make whole layers slide, as it couldn't in a large crystal.", "Only the nearest neighbours are listed, so longer bonds may be left out.", "Every value leaves out spin–orbit coupling, which in r²SCAN+rVV10 narrows the host's gap by 0.08 eV (7%).", "The host was relaxed with its symmetry kept. On a coarser k-mesh that both codes took, VASP's gap with the supercell's PAW files differs from our DFT code's in HSE06 by +0.019 eV (+1.3%), and in DD-RSH-CAM by +0.040 eV (+2.7%).", "DD-RSH-CAM's share of exact exchange comes from the electronic permittivity in r²SCAN, and wasn't made self-consistent. Fitted to the screening in the random-phase approximation on r²SCAN's bands, its inverse range is 1.36 Å⁻¹.", "The search can still miss a lower structure. In 91 settled defects of a random sample, twelve further random starting structures at each charge that they held lowered the least energy at some Fermi level by over 0.1 eV in 11, in r²SCAN's first supercell. The median of those falls was 0.4 eV (17% of the gap), and the largest 1.9 eV. Counting unstable charges too, 27 of 424 states fell by over 0.1 eV. This record's values include no such further random structures.", "To scale any error here, 0.1 eV is 6.7% of this crystal's gap in HSE06. The tests and other runs of ours that the methods' notes cite mostly used earlier builds of the programs."], "on r²SCAN+rVV10": ["Aligned by the mean electrostatic potential, HSE06's valence-band top lies 0.20 eV below r²SCAN+rVV10's, and its conduction-band bottom 0.18 eV above r²SCAN+rVV10's, whose gap is 1.12 eV with the supercell's settings. Unless it is said below, a deep level stays put while those edges move, so its depth changes by that edge's shift.", "With r²SCAN+rVV10, VASP also relaxed the states that are stable or nearly so in a larger supercell, of 114 atoms whose images lie 14.4 Å apart, and corrected them likewise. That changed their energies by +0.03 eV at 0 and −0.03 eV at −1. In that cell they and the perfect crystal were last relaxed with four k-points in place of one, which by itself changed their energies by up to 0.01 eV, except that a state with a trapped or a widely spread carrier kept one, and takes that change from a state without it. The results include those changes, while the structures and the relaxation that follows a capture are the first cell's. Any other charge takes the change of the nearest one that was repeated. Counting from the valence-band top, the first cell alone gave (0/−1) at 0.31 eV.", "At a charge of 0 the hole has a wide orbital made of the band's own states, so that hole's energy is counted from the valence-band top, and moves with it from r²SCAN to HSE06.", "At a charge of −1, it has 3 W at 2.02 Å, where Se had 3 W at 2.53 Å, and lies 0.7 Å off the site. At a charge of 0, with one unpaired electron and 63% of the atoms' spin on three W and one N, it has 3 W at 2.01 Å, where Se had 3 W at 2.53 Å, and lies 0.7 Å off the site.", "The following capture's numbers are only for information, and aren't settled, since a carrier has a wide orbital, which so small a cell confines. At a charge of 0 the defect can capture an electron from the conduction-band bottom, which frees 1.25 eV. The atoms then move, by 0.6 amu^½ Å in mass-weighted distance, and give 0.04 eV to phonons, so the emission peaks at 1.21 eV. They relax too little within the cell for the phonons' energy to be told from noise, but by a classical estimate the band is 0.11 eV wide at half its height at 300 K. As it came, that energy is 46 meV, for a Huang–Rhys factor of 0.9, which is only for information. The two states' parabolas cross 9.1 eV up, which is the classical barrier to capture without light. Any error in HSE06's gap passes into these energies.", "These further numbers aren't settled. At a charge of 0 the search for a trapped hole found one that is bound by 0.40 eV, but only 15% of it lies on its leading atom. The distortion that traps the hole costs 0.08 eV, so that its light would peak at 1.02 eV.", "N₂ is taken as no richer than at 1000 K and 1 bar, and all else is at 0 K.", "The chemical potentials rest on energies at 0 K in r²SCAN+rVV10, by our DFT code, of the elements, the host and any competing phases, each relaxed within its symmetry and searched for lower magnetic states in small cells. Those phases were picked from lists of known and predicted crystals by earlier calculations and learned potentials' estimates, so one may have been missed. Unmeasured cells that seem to be only the host with a little of the guest weren't counted."], "on HSE06": ["Our DFT code then relaxed the perfect cell and two of the defect's structures in HSE06, on the same lattice but without dispersion forces. The perfect cell's atoms moved by up to 0.01 Å, which gained 0.04 eV, and the defect's structures were given the same moves beforehand. The valence-band top and the gap of 1.51 eV are HSE06's by our DFT code for the crystal's own cell, whose atoms were relaxed likewise, but on a k-mesh and with its symmetry kept. That widened the gap by 0.01 eV.", "A carrier is widely spread in the hybrid. In so small a cell such a hole's exchange with itself and the size correction tend to make its level too deep, and it may really be shallow.", "At each structure's end our DFT code searched for a lower electronic state, with the net spin free. The atoms were held in that search, so it can miss a state that is lower only once they have moved. For the states that count it found none more than 0.03 eV lower.", "With r²SCAN+rVV10, VASP also relaxed the states that are stable or nearly so in a larger supercell, of 114 atoms whose images lie 14.4 Å apart, and corrected them likewise. That changed their energies by +0.03 eV at 0 and −0.03 eV at −1. In that cell they and the perfect crystal were last relaxed with four k-points in place of one, which by itself changed their energies by up to 0.01 eV, except that a state with a trapped or a widely spread carrier kept one, and takes that change from a state without it. HSE06 wasn't run in that cell, and its energies at those charges are given the same changes. Any other charge takes the change of the nearest one that was repeated.", "As the Fermi level rises through the gap, the defect's charge goes from 0 to −1. (0/−1) lies 0.40 eV above the valence-band top and 1.12 eV below the conduction-band bottom. No positive state was found to be stable in the gap.", "Counting from the valence-band top, the study from r²SCAN+rVV10's energies, in HSE06's gap of 1.50 eV on r²SCAN's structure, has (0/−1) at 0.25 eV.", "At a charge of −1, it has 3 W at 2.02 Å, where Se had 3 W at 2.52 Å, and lies 0.7 Å off the site. At a charge of 0, with one unpaired electron and 53% of the atoms' spin on one N and two W, it has 3 W at 2.01 Å, where Se had 3 W at 2.52 Å, and lies 0.7 Å off the site.", "The defect's own relaxation in HSE06 gained 0.00 eV at 0 and 0.00 eV at −1. At a charge of 0 a carrier has a wide orbital, which in so small a cell gains up to 0.12 eV too much by exchange with itself, so it may be bound that much less.", "The following capture's numbers are only for information, and aren't settled, since a carrier has a wide orbital, which so small a cell confines. At a charge of 0 the defect can capture an electron from the conduction-band bottom, which frees 1.12 eV. The atoms then move, by 0.6 amu^½ Å in mass-weighted distance, and give 0.03 eV to phonons, so the emission peaks at 1.08 eV. They relax too little within the cell for the phonons' energy to be told from noise, but by a classical estimate the band is 0.10 eV wide at half its height at 300 K. As it came, that energy is 38 meV, for a Huang–Rhys factor of 0.9, which is only for information. The two states' parabolas cross 8.9 eV up, which is the classical barrier to capture without light. Any error in HSE06's gap passes into these energies."], "on DD-RSH-CAM": ["Our DFT code then relaxed the perfect cell and two of the defect's structures in DD-RSH-CAM, on the same lattice but without dispersion forces. The perfect cell's atoms moved by up to 0.01 Å, which gained 0.02 eV, and the defect's structures were given the same moves beforehand. The valence-band top and the gap of 1.51 eV are DD-RSH-CAM's by our DFT code for the crystal's own cell, whose atoms were relaxed likewise, but on a k-mesh and with its symmetry kept. That widened the gap by 0.01 eV. DD-RSH-CAM's share of exact exchange falls from 100% at short range to 8% at long range, which is the inverse of the crystal's electronic permittivity, and is half way between at 0.4 Å. Where a band edge is made of d levels whose shell isn't full, DD-RSH-CAM's gap can be far too wide: by 1 to 3 eV in the monoxides from MnO to NiO (Liu et al., 2020, J. Phys.: Condens. Matter 32, 015502). In our tests it is 0.7 eV too wide in TiO₂, whose shell is empty, and in LiCoO₂, whose cobalt has no moment, it is 6.5 eV where HSE06 gives 4.2.", "A carrier is widely spread in the hybrid. In so small a cell such a hole's exchange with itself and the size correction tend to make its level too deep, and it may really be shallow.", "At each structure's end our DFT code searched for a lower electronic state, with the net spin free. The atoms were held in that search, so it can miss a state that is lower only once they have moved. For the states that count it found none more than 0.03 eV lower.", "With r²SCAN+rVV10, VASP also relaxed the states that are stable or nearly so in a larger supercell, of 114 atoms whose images lie 14.4 Å apart, and corrected them likewise. That changed their energies by +0.03 eV at 0 and −0.03 eV at −1. In that cell they and the perfect crystal were last relaxed with four k-points in place of one, which by itself changed their energies by up to 0.01 eV, except that a state with a trapped or a widely spread carrier kept one, and takes that change from a state without it. DD-RSH-CAM wasn't run in that cell, and its energies at those charges are given the same changes. Any other charge takes the change of the nearest one that was repeated.", "As the Fermi level rises through the gap, the defect's charge goes from 0 to −1. (0/−1) lies 0.45 eV above the valence-band top and 1.06 eV below the conduction-band bottom. No positive state was found to be stable in the gap.", "Counting from the valence-band top, the study from r²SCAN+rVV10's energies, in HSE06's gap of 1.5 eV, has (0/−1) at 0.25 eV. That puts (0/−1) 1.25 eV below HSE06's conduction-band bottom.", "At a charge of −1, it has 3 W at 2.01 Å, where Se had 3 W at 2.52 Å, and lies 0.7 Å off the site. At a charge of 0, with one unpaired electron and 56% of the atoms' spin on one N and two W, it has 3 W at 2.00 Å, where Se had 3 W at 2.52 Å, and lies 0.7 Å off the site.", "The defect's own relaxation in DD-RSH-CAM gained 0.01 eV at 0 and 0.01 eV at −1. At a charge of 0 a carrier has a wide orbital, which in so small a cell gains up to 0.15 eV too much by exchange with itself, so it may be bound that much less.", "The following capture's numbers are only for information, and aren't settled, since a carrier has a wide orbital, which so small a cell confines. At a charge of 0 the defect can capture an electron from the conduction-band bottom, which frees 1.06 eV. The atoms then move, by 0.7 amu^½ Å in mass-weighted distance, and give 0.02 eV to phonons, so the emission peaks at 1.04 eV. They relax too little within the cell for the phonons' energy to be told from noise, but by a classical estimate the band is 0.08 eV wide at half its height at 300 K. As it came, that energy is 40 meV, for a Huang–Rhys factor of 0.6, which is only for information. The two states' parabolas cross 11.3 eV up, which is the classical barrier to capture without light. Any error in DD-RSH-CAM's gap passes into these energies."]}, "run_times": ["HSE06 single point, with a search for lower states, in our DFT code (54 atoms): 531 s on 8 vCPUs (AMD EPYC).", "HSE06 relaxation, with a search for lower states, in our DFT code, 3 runs (54 atoms): 319 to 1,383 s each on 8 vCPUs (AMD EPYC).", "HSE06 band edges of the host in our DFT code, 2 runs (6 atoms): 9 to 20 s each on 16 vCPUs (AMD EPYC, Intel Xeon).", "HSE06 relaxation of the host's own cell in our DFT code (6 atoms): 26 s on 8 vCPUs (Intel Xeon).", "DD-RSH-CAM single point, with a search for lower states, in our DFT code (54 atoms): 914 s on 8 vCPUs (AMD EPYC).", "DD-RSH-CAM relaxation, with a search for lower states, in our DFT code (54 atoms): 808 s on 8 vCPUs (Intel Xeon).", "DD-RSH-CAM band edges of the host in our DFT code, 2 runs (6 atoms): 11 to 24 s each on 16 vCPUs (AMD EPYC, Intel Xeon).", "DD-RSH-CAM relaxation of the host's own cell in our DFT code (6 atoms): 17 s on 8 vCPUs (Intel Xeon).", "DD-RSH-CAM relaxation, with a search for lower states, in our DFT code, 2 runs (54 atoms): 36 to 38 s each on one H200.", "HSE06 single point, with a search for lower states, in our DFT code (54 atoms): 10 s on one H200.", "DD-RSH-CAM single point, with a search for lower states, in our DFT code (54 atoms): 13 s on one H200.", "HSE06 single point of a reference in our DFT code, 2 runs (2 to 3 atoms): 8 to 26 s each on 8 vCPUs (AMD EPYC).", "r²SCAN+rVV10 single point, with a search for lower states, in our DFT code, 3 runs (54 atoms): 141 to 160 s each on 8 vCPUs (AMD EPYC, Intel Xeon).", "r²SCAN+rVV10 single point of a reference in our DFT code, 2 runs (2 to 3 atoms): 3 to 6 s each on 8 vCPUs (AMD EPYC, Intel Xeon)."]}